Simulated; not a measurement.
{"formula": "Cs2TiSe3", "space_group": "C2/m", "property": "spin–orbit splittings at the band edges", "method": {"name": "r²SCAN with spin–orbit coupling", "program": "dft", "known_error": "In our tests on 11 semiconductors with no atom heavier than tellurium, r²SCAN's split-off energies were typically 5% under the measured ones (in Carrier and Wei, arXiv:cond-mat/0403409), while its gaps are usually too narrow, and its spin splittings have had only one test against measurement (Sakano et al., arXiv:1205.3005)."}, "notes": ["The bands, and so the gap, were made self-consistent with spin–orbit coupling, with no atom moved.", "The crystal has an inversion, which with time reversal keeps every level twofold, so no band's spins are split.", "Coordinates of k are in the reciprocal axes of the conventional cell.", "The remaining notes are on the crystal's structure and ground state.", "The gap in r²SCAN+rVV10 is typically 20 to 30% too narrow, by our tests."], "values": {"r²SCAN_gap_without_the_coupling_eV": 1.42, "r²SCAN_gap_with_the_coupling_eV": 1.41, "valence_top_at": "zone-boundary point k = (1, 0, 0)", "conduction_bottom_at": "near k = (0.17, 0, 0)", "valence_spin_splitting_meV": 0, "valence_spin_splitting_coefficient_α_eV_Å": 0, "conduction_spin_splitting_meV": 0, "conduction_spin_splitting_coefficient_α_eV_Å": 0}, "structure": {"cell": {"a": 14.19, "b": 7.417, "c": 10.275, "beta": 122.85}, "sites": [["Cs", "4i", 0.0847, 0, 0.3626], ["Cs", "4i", 0.3047, 0, 0.1821], ["Ti", "4i", 0.3868, 0, 0.8239], ["Se", "4g", 0, 0.2533, 0], ["Se", "4i", 0.2053, 0, 0.772], ["Se", "4i", 0.3883, 0, 0.5986]], "relaxed_in": "r²SCAN+rVV10", "starting_structure": "a calculated one, made by putting other elements into a structure from the Materials Project or the Crystallography Open Database and relaxing it with the learned potential PET-OMat"}, "ground_state": {"method": "r²SCAN+rVV10", "program": "dft", "energy_above_hull_meV_per_atom": 24, "magnetic_order": "none"}, "notes_on_the_results": {"notes": ["Without the coupling, neither edge is a threefold level that lies clear of the other bands, so no split-off energy is given.", "The remaining notes are on the crystal's structure and ground state.", "The crystal lies 24 meV per atom above another structure of this formula, one built by analogy with a form of Cs₂ZrSe₃, in space group Cmcm."]}, "run_times": {"this_property": ["r²SCAN single point, 2 runs (12 atoms): 10 s (3×3×3 k-mesh) and 20 s (96 k-points) on 4 vCPUs (Intel Xeon).", "r²SCAN single point with band energies (12 atoms, 3×3×3 k-mesh, bands at 65 k-points): 14 s on 16 vCPUs (Intel Xeon).", "r²SCAN single point with band energies (12 atoms, 3×3×3 k-mesh, bands at 21 k-points): 34 s on 4 vCPUs (Intel Xeon).", "r²SCAN+SOC single point with band energies (12 atoms, 3×3×3 k-mesh, with a search for the band edges over many further k-points): 21 s on 16 vCPUs (Intel Xeon).", "Together these used 14 vCPU-minutes."]}}